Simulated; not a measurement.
{"formula": "La2MoSiO8", "space_group": "P2_1/c", "property": "band gap", "method": {"name": "HSE06, without phonons or spin–orbit coupling, but for the values that name the coupling", "program": "dft"}, "notes": ["HSE06's band edges were sought on its k-mesh, at points where the ground state's bands lie at or near their edges, and where its own levels pointed to a narrower gap. So a place that symmetry doesn't fix is usually taken from those bands, and is only rough.", "Coordinates of k are in the reciprocal axes of the conventional cell."], "structure": {"cell": {"a": 10.349, "b": 11.941, "c": 5.195, "beta": 90.8}, "sites": [["La", "4e", 0.099, 0.1284, 0.0058], ["La", "4e", 0.3361, 0.625, 0.5069], ["Mo", "4e", 0.3787, 0.1296, 0.5006], ["Si", "4e", 0.1268, 0.6165, 0.0102], ["O", "4e", 0.0017, 0.6869, 0.9024], ["O", "4e", 0.0858, 0.5557, 0.2797], ["O", "4e", 0.181, 0.5334, 0.7848], ["O", "4e", 0.2509, 0.6951, 0.0953], ["O", "4e", 0.2577, 0.211, 0.3416], ["O", "4e", 0.3082, 0.0576, 0.7604], ["O", "4e", 0.4513, 0.0439, 0.2629], ["O", "4e", 0.4967, 0.7114, 0.8539]], "relaxed_in": "r²SCAN", "starting_structure": "a calculated one from the Open Quantum Materials Database"}, "values": {"band_gap_eV": 4.15, "gap_type": "indirect, but nearly direct", "valence_top_at": "near k = (0.11, 0, −0.25)", "conduction_bottom_at": "near k = (0.19, 0.01, 0.18)", "least_direct_gap_eV": 4.16, "least_direct_gap_at": "near k = (0.03, 0, −0.24)", "band_gap_with_spin_orbit_eV": 4.14}, "ground_state": {"method": "r²SCAN", "program": "dft", "energy_above_hull_meV_per_atom": 0, "band_gap_eV": 3.11, "magnetic_order": "none"}, "notes_on_the_results": {"notes": ["At their nearest, the two edges' k-points lie 0.20 Å⁻¹ apart.", "The gap with spin–orbit coupling is HSE06's, less the 0.01 eV that the coupling takes from the gap in r²SCAN on this structure."], "on_the_method": {"known_error": "In our tests on 35 oxides of early transition metals to which it gave over 4 eV, HSE06's gap was always wider than the measured one, mostly an edge of absorption, by 1.0 eV on average."}}, "run_times": {"this_property": ["HSE06 single point with band energies (48 atoms, 8 k-points, bands at 7 k-points): 53 s on 16 vCPUs (AMD EPYC).", "r²SCAN+SOC single point with band energies (48 atoms, 20 k-points, with a search for the band edges over many further k-points): 65 s on 16 vCPUs (AMD EPYC).", "Together these used 31 vCPU-minutes.", "Of these, the runs added for a study of the band edges with spin–orbit coupling (methods run: r²SCAN+SOC) used 17 vCPU-minutes.", "A calculation may also rest on runs that weren't added for it."]}}